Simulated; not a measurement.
{"material": "amorphous HfO₂", "defect": "Se in place of O", "method": "These results are calculated by density functional theory, in the hybrid HSE06 unless a key names another functional. The film is modelled by 6 periodic cells, with no surface, which were chosen from 12 for a low energy and a wide gap. First the learned potential PET-MAD-S 1.6 quenched them from the melt at about 70 K/ps, with springs to keep hot anions from pairing. r²SCAN then aged each by keeping whichever of over 100 local disturbances lowered it, and r²SCAN+rVV10 relaxed it to zero stress. Plain r²SCAN then relaxed its atoms once more. Each site is a random O atom of a cell. The film only relaxes about the defect, and isn't melted or annealed with it, so an impurity that was there during growth may be bonded otherwise. Our plane-wave PAW DFT code relaxed each charge at fixed volume and spin, first in r²SCAN (500 eV) from distorted starts and from the neighbouring charges' structures, and then in HSE06 (450 eV) from the best of those, at Γ. Spin–orbit coupling and zero-point motion are left out. Charged cells have Kumagai and Oba's correction, and vertical levels that of Gake et al., both in our own code, with the film's dielectric constants from perturbation theory in r²SCAN, at Γ in one to three of its cells.", "known_error": "In our tests, mostly on vacancies, H and main-group guests in oxides and nitrides, a site's thermodynamic level in HSE06 moved by 0.05 eV in VASP at the same structures (root mean square), by 0.2 in a cell four times as large, and by 0.2 with 60% more starts, which moved a mean of six sites by 0.1. Most hardly moved, and a few by 1 eV or more. Those starts moved HSE06's vertical levels by 0.4 eV, and formation energies in both HSE06 and r²SCAN by 0.2, apart from two sites in Si₃N₄. Where we compared them, HSE06's gaps of such cells lay from about 1.5 eV under measured ones (SiO₂ and AlN) to about 1 over (Nb₂O₅), so whether a level near an edge is in a real film's gap isn't settled.", "check_against_measurements": "In HSE06, eleven vertical levels in amorphous oxides were 0.9 eV from measured absorption, photoemission and detrapping energies (root mean square), which misses our bar of 0.6, though an absorption also has the attraction that these leave out. The error in a change was 1.2 eV, against 2.1 for predicting none. HSE06's thermodynamic levels in two silicate glasses failed against redox potentials in melts: under 80% of pairs were in order, and changes were worse than predicting none. A melt compensates each charge and these cells don't, and the errors follow the defect's charge, by about 1 eV for each unit.", "definitions": "A level is the Fermi level at which two relaxed charges are equal in energy, whatever barrier lies between them. A vertical level keeps the atoms of its first charge, and has no attraction between electron and hole. Each method's edges are its own highest filled and lowest empty levels of the same cell with nothing added. They can be tail states, and they and the film's own traps can lie on the miscoordinated atoms that a fast quench leaves. U is the level at which a charge gains an electron less that at which it loses one. It is given only at sites where every carrier is on or beside the defect, so its mean needn't be the difference of the mean levels. A carrier counts as spread if under about half of it lies in a sphere of 15 atoms' volume. So small a cell can't hold a shallow, hydrogen-like state. A state with no unpaired electron is spin-restricted. Each method has its own state of each charge, which is the lowest that it found, except that one with a spread carrier has to be 0.7 eV lower to count, and one with a carrier trapped elsewhere 0.5 eV. Charges that weren't tried can be lower, as the film itself can trap further carriers. A bond is any contact within 0.45 Å of the covalent radii's sum that no third atom bridges at over 80°. Formation energies have the Fermi level at the method's own valence edge, and exchange atoms with trigonal Se and O₂ molecules. They leave out what the glass itself gained, where undoing the defect shows a gain.", "charges_tried": ["+2", "+1", "0", "−1"], "sites": 6, "levels": [{"charges": "+2/+1", "above_valence_edge_in_hse06_ev": {"mean": 3.09, "standard_deviation": 0.39, "sites": 6}, "below_conduction_edge_in_hse06_ev": {"mean": 2.53, "standard_deviation": 0.3, "sites": 6}, "above_valence_edge_by_site_in_hse06_ev": [3.24, 2.6, 3.24, 2.88, 3.72, 2.85], "above_valence_edge_in_r2scan_ev": {"mean": 2.16, "standard_deviation": 0.37, "sites": 6}}, {"charges": "+1/0", "above_valence_edge_in_hse06_ev": {"mean": 1.9, "standard_deviation": 0.09, "sites": 6}, "below_conduction_edge_in_hse06_ev": {"mean": 3.72, "standard_deviation": 0.17, "sites": 6}, "above_valence_edge_by_site_in_hse06_ev": [2.03, 1.88, 1.82, 1.92, 1.8, 1.93], "above_valence_edge_in_r2scan_ev": {"mean": 1.21, "standard_deviation": 0.1, "sites": 6}}, {"charges": "0/−1", "above_valence_edge_in_hse06_ev": {"mean": 4.98, "standard_deviation": 0.29, "sites": 6}, "below_conduction_edge_in_hse06_ev": {"mean": 0.64, "standard_deviation": 0.28, "sites": 6}, "above_valence_edge_by_site_in_hse06_ev": [5.44, 4.74, 4.7, 4.84, 5.23, 4.93], "above_valence_edge_where_all_carriers_are_on_or_beside_the_defect_in_hse06_ev": {"mean": 5.07, "standard_deviation": 0.32, "sites": 4}, "above_valence_edge_in_r2scan_ev": {"mean": 4.07, "standard_deviation": 0.18, "sites": 6}, "notes_on_hse06": ["At 4 of the 6 sites the spin changes on the atoms beside the Se, and hardly on the Se itself.", "At 2 of the 6 sites a carrier lies mainly on the film's atoms beyond the defect's first neighbours at charge −1, in a trap that the film has anyway or that the defect made."]}, {"charges": "+2/0", "above_valence_edge_in_hse06_ev": {"mean": 2.49, "standard_deviation": 0.19, "sites": 6}, "below_conduction_edge_in_hse06_ev": {"mean": 3.12, "standard_deviation": 0.12, "sites": 6}, "above_valence_edge_by_site_in_hse06_ev": [2.64, 2.24, 2.53, 2.4, 2.76, 2.39], "above_valence_edge_in_r2scan_ev": {"mean": 1.68, "standard_deviation": 0.17, "sites": 6}}], "vertical_levels": [{"from_charge": "+2", "to_charge": "+1", "above_valence_edge_in_hse06_ev": {"mean": 5.09, "standard_deviation": 0.3, "sites": 6}, "below_conduction_edge_in_hse06_ev": {"mean": 0.52, "standard_deviation": 0.27, "sites": 6}, "above_valence_edge_by_site_in_hse06_ev": [5.39, 4.99, 5.03, 4.8, 5.53, 4.82]}, {"from_charge": "+1", "to_charge": "+2", "above_valence_edge_in_hse06_ev": {"mean": 0.69, "standard_deviation": 0.27, "sites": 6}, "below_conduction_edge_in_hse06_ev": {"mean": 4.92, "standard_deviation": 0.16, "sites": 6}, "above_valence_edge_by_site_in_hse06_ev": [0.82, 0.3, 1.06, 0.47, 0.76, 0.76]}, {"from_charge": "+1", "to_charge": "0", "above_valence_edge_in_hse06_ev": {"mean": 3.39, "standard_deviation": 0.24, "sites": 6}, "below_conduction_edge_in_hse06_ev": {"mean": 2.22, "standard_deviation": 0.13, "sites": 6}, "above_valence_edge_by_site_in_hse06_ev": [3.42, 3.08, 3.79, 3.26, 3.46, 3.36]}, {"from_charge": "0", "to_charge": "+1", "above_valence_edge_in_hse06_ev": {"mean": 0.62, "standard_deviation": 0.21, "sites": 6}, "below_conduction_edge_in_hse06_ev": {"mean": 4.99, "standard_deviation": 0.3, "sites": 6}, "above_valence_edge_by_site_in_hse06_ev": [0.86, 0.68, 0.37, 0.67, 0.36, 0.8]}, {"from_charge": "0", "to_charge": "−1", "above_valence_edge_in_hse06_ev": {"mean": 5.66, "sites": 1}, "below_conduction_edge_in_hse06_ev": {"mean": 0.1, "sites": 1}, "above_valence_edge_by_site_in_hse06_ev": [null, null, 5.66, null, null, null], "notes_on_hse06": ["At 5 of the 6 sites there is no value, as a carrier lay away from the defect, the orbital nearest the gap wasn't the defect's, the changed state wasn't found on it, or a calculation failed. The mean leaves such sites out."]}, {"from_charge": "−1", "to_charge": "0", "above_valence_edge_in_hse06_ev": {"mean": 4.09, "standard_deviation": 0.55, "sites": 4}, "below_conduction_edge_in_hse06_ev": {"mean": 1.59, "standard_deviation": 0.57, "sites": 4}, "above_valence_edge_by_site_in_hse06_ev": [4.71, null, 3.62, null, 4.38, 3.63], "notes_on_hse06": ["At 2 of the 6 sites there is no value, as a carrier lay away from the defect, the orbital nearest the gap wasn't the defect's, the changed state wasn't found on it, or a calculation failed. The mean leaves such sites out."]}], "u_by_charge_in_hse06_ev": {"+1": {"mean": -1.19, "standard_deviation": 0.43, "sites": 6}, "0": {"mean": 3.18, "standard_deviation": 0.28, "sites": 4}}, "states_in_hse06": [{"charge": "+2", "sites_by_where_its_carriers_lie": {"on or beside the defect": 6}, "sites_where_it_is_the_lowest_of_the_charges_tried_somewhere_in_the_gap": 6, "sites_by_unpaired_electrons": {"0": 6}, "sites_with_a_new_bond_between_anions": {"O–Se": 6}, "bonds_of_the_added_Se": {"Hf": {"mean_number": 3.0, "mean_length_angstrom": 2.86}, "O": {"mean_number": 1.0, "mean_length_angstrom": 1.83}}, "formation_energy_in_r2scan_ev": {"mean": 1.51, "standard_deviation": 0.65, "sites": 6}}, {"charge": "+1", "sites_by_where_its_carriers_lie": {"on or beside the defect": 6}, "sites_where_it_is_the_lowest_of_the_charges_tried_somewhere_in_the_gap": 0, "sites_by_unpaired_electrons": {"1": 6}, "sites_by_element_with_most_spin": {"Se": 6}, "spin_on_the_added_Se_where_the_state_has_unpaired_electrons": {"mean": 0.54, "standard_deviation": 0.1, "sites": 6}, "bonds_of_the_added_Se": {"Hf": {"mean_number": 3.8, "mean_length_angstrom": 2.83}}, "formation_energy_in_r2scan_ev": {"mean": 3.66, "standard_deviation": 0.64, "sites": 6}}, {"charge": "0", "sites_where_it_is_the_lowest_of_the_charges_tried_somewhere_in_the_gap": 6, "sites_by_unpaired_electrons": {"0": 6}, "bonds_of_the_added_Se": {"Hf": {"mean_number": 4.5, "mean_length_angstrom": 2.8}}, "formation_energy_in_r2scan_ev": {"mean": 4.88, "standard_deviation": 0.6, "sites": 6}}, {"charge": "−1", "sites_by_where_its_carriers_lie": {"on or beside the defect": 4, "some trapped elsewhere in the film": 2}, "sites_where_it_is_the_lowest_of_the_charges_tried_somewhere_in_the_gap": 6, "sites_by_unpaired_electrons": {"1": 6}, "sites_by_element_with_most_spin": {"Hf": 6}, "the_guests_spin_and_bonds_are_of": "the 4 of these sites with no carrier elsewhere", "spin_on_the_added_Se_where_the_state_has_unpaired_electrons": {"mean": 0.05, "standard_deviation": 0.02, "sites": 4}, "bonds_of_the_added_Se": {"Hf": {"mean_number": 5.0, "mean_length_angstrom": 2.84}}, "formation_energy_in_r2scan_ev": {"mean": 8.94, "standard_deviation": 0.61, "sites": 6}}], "film": {"cells": 6, "atoms_in_a_cell": {"Hf": 36, "O": 72}, "atoms_of_all_its_cells_by_number_of_bonds_in_r2scan": {"Hf": {"5": 4, "6": 77, "7": 113, "8": 20, "9": 2}, "O": {"2": 9, "3": 265, "4": 152, "5": 6}}, "density_in_r2scan_rvv10_g_per_cm3": 9.64, "static_dielectric_constant_in_r2scan": 19.14, "electronic_dielectric_constant_in_r2scan": 4.52, "gap_in_hse06_ev": 5.62, "gap_in_r2scan_ev": 4.49, "cells_found_to_trap_one_hole_stably_with_nothing_added_in_hse06": "6 of 6", "level_of_that_hole_above_valence_edge_in_hse06_ev": {"mean": 1.0, "standard_deviation": 0.14, "sites": 6}, "cells_found_to_trap_one_electron_stably_with_nothing_added_in_hse06": "5 of 5", "level_of_that_electron_above_valence_edge_in_hse06_ev": {"mean": 5.04, "standard_deviation": 0.13, "sites": 5}}, "run_times": ["a batch of r²SCAN relaxations in our DFT code, 142 runs (108 atoms): 16 to 946 s each on 16 vCPUs (AMD EPYC, Intel Xeon).", "a batch of HSE06 relaxations in our DFT code, 37 runs (2 to 108 atoms): 22 to 1,419 s each on 16 vCPUs (AMD EPYC).", "a batch of HSE06 single points in our DFT code, 6 runs (108 atoms): 371 to 601 s each on 16 vCPUs (AMD EPYC)."]}